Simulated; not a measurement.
{"series": "The ions of Ir(OAc)ₙ, in the gas", "what_changes": "the number of OAc ligands, n", "about": "These values are gathered from the members' own records, and the series may have further members that aren't given here. A pair of members is compared in the methods that have both. The methods disagree on it if two put it in opposite orders, each by more than any stated margin, and it's otherwise too close to tell if one is within that margin. Signs are counted likewise. A percentage is null where the mean size is within the margin. Agreement between methods doesn't show that they're right.", "quantities": [{"quantity": "the vertical ionisation energy, in eV", "methods_and_checks": ["Single points in PySCF, in a triple-zeta basis with diffuse functions (quadruple zeta for CCSD(T)), on ωB97X-D3(BJ) structures, with a shared spin–orbit shift and, unless the value is vertical, zero-point energy. A member may never have been made. The check that follows covers only the members that are marked as within it. On 24 measured vertical ionisation energies of transition metals' compounds (d⁰ and d¹⁰ halides and oxides, metallocenes and two carbonyls), ωB97M-V is off by a mean of 0.22 eV (2.3%), which passes the limit of 5% that was set beforehand, as do its trends."], "members": [{"member": "Ir(OAc)", "note": "In the reference determinant of B2GP-PLYP-D3(BJ), Ir(OAc)⁺ at the neutral's structure is a mixture of spins (⟨S²⟩ is 1.02, against 0.75 for a pure doublet), which makes B2GP-PLYP-D3(BJ) less sure. The lowest state of Ir(OAc)⁺ at the neutral's structure differs from the neutral's by more than one electron's orbital, so a spectrum's first strong band may be another's. Its own record has more doubts.", "ωB97M-V": 8.07, "PBE0-D3(BJ)": 8.06, "r²SCAN-D4": 8.06, "B2GP-PLYP-D3(BJ)": 8.15, "CCSD(T)": 8.08}, {"member": "Ir(OAc)2", "note": "In B2GP-PLYP-D3(BJ), Ir(OAc)2⁺ at the neutral's structure slid away from the electronic state that it started in.", "ωB97M-V": 8.19, "PBE0-D3(BJ)": 8.02, "r²SCAN-D4": 7.91, "B2GP-PLYP-D3(BJ)": 8.22}, {"member": "Ir(OAc)3", "ωB97M-V": 8.21, "PBE0-D3(BJ)": 7.93, "r²SCAN-D4": 7.66, "B2GP-PLYP-D3(BJ)": 8.05}], "agreement": {"margin": 0.05, "all methods": {"on_each_member's_sign": {"agree": 3, "disagree": 0}, "on_each_pair's_order": {"agree": 0, "disagree": 2, "too_close_to_tell": 1}}, "PBE0-D3(BJ) against ωB97M-V": {"on_each_member's_sign": {"agree": 3, "disagree": 0}, "on_each_pair's_order": {"agree": 0, "disagree": 1, "too_close_to_tell": 2}, "mean_difference": -0.153, "mean_absolute_difference_as_percent_of_the_mean_size": 1.9, "mean_absolute_difference_in_changes_between_members_as_percent_of_their_mean_size": 192.9}, "r²SCAN-D4 against ωB97M-V": {"on_each_member's_sign": {"agree": 3, "disagree": 0}, "on_each_pair's_order": {"agree": 0, "disagree": 2, "too_close_to_tell": 1}, "mean_difference": -0.28, "mean_absolute_difference_as_percent_of_the_mean_size": 3.4, "mean_absolute_difference_in_changes_between_members_as_percent_of_their_mean_size": 385.7}, "B2GP-PLYP-D3(BJ) against ωB97M-V": {"on_each_member's_sign": {"agree": 3, "disagree": 0}, "on_each_pair's_order": {"agree": 1, "disagree": 1, "too_close_to_tell": 1}, "mean_difference": -0.0167, "mean_absolute_difference_as_percent_of_the_mean_size": 1.1, "mean_absolute_difference_in_changes_between_members_as_percent_of_their_mean_size": 171.4}}}, {"quantity": "the adiabatic ionisation energy, in eV", "methods_and_checks": ["Single points in PySCF, in a triple-zeta basis with diffuse functions (quadruple zeta for CCSD(T)), on ωB97X-D3(BJ) structures, with a shared spin–orbit shift and, unless the value is vertical, zero-point energy. A member may never have been made. Each ion has the lowest form that any start reached. Other isomers weren't searched for, and may lie lower. The check that follows covers only the members that are marked as within it. On 23 measured adiabatic ionisation energies of transition metals' compounds (small oxides, carbonyls, Cp compounds and three monofluorides), ωB97M-V is off by a mean of 0.22 eV (2.9%), which passes the limit of 5% that was set beforehand, as do its trends."], "members": [{"member": "Ir(OAc)", "note": "The singlet of Ir(OAc) lies too close to its triplet to be sure of its spin.", "ωB97M-V": 7.61, "PBE0-D3(BJ)": 7.57, "r²SCAN-D4": 7.63, "B2GP-PLYP-D3(BJ)": 7.64, "CCSD(T)": 7.65}, {"member": "Ir(OAc)2", "ωB97M-V": 7.98, "PBE0-D3(BJ)": 7.85, "r²SCAN-D4": 7.72, "B2GP-PLYP-D3(BJ)": 8.0}, {"member": "Ir(OAc)3", "ωB97M-V": 8.01, "PBE0-D3(BJ)": 7.73, "r²SCAN-D4": 7.52, "B2GP-PLYP-D3(BJ)": 7.89}], "agreement": {"margin": 0.05, "all methods": {"on_each_member's_sign": {"agree": 3, "disagree": 0}, "on_each_pair's_order": {"agree": 1, "disagree": 1, "too_close_to_tell": 1}}, "PBE0-D3(BJ) against ωB97M-V": {"on_each_member's_sign": {"agree": 3, "disagree": 0}, "on_each_pair's_order": {"agree": 2, "disagree": 0, "too_close_to_tell": 1}, "mean_difference": -0.15, "mean_absolute_difference_as_percent_of_the_mean_size": 1.9, "mean_absolute_difference_in_changes_between_members_as_percent_of_their_mean_size": 60.0}, "r²SCAN-D4 against ωB97M-V": {"on_each_member's_sign": {"agree": 3, "disagree": 0}, "on_each_pair's_order": {"agree": 1, "disagree": 1, "too_close_to_tell": 1}, "mean_difference": -0.243, "mean_absolute_difference_as_percent_of_the_mean_size": 3.3, "mean_absolute_difference_in_changes_between_members_as_percent_of_their_mean_size": 127.5}, "B2GP-PLYP-D3(BJ) against ωB97M-V": {"on_each_member's_sign": {"agree": 3, "disagree": 0}, "on_each_pair's_order": {"agree": 2, "disagree": 0, "too_close_to_tell": 1}, "mean_difference": -0.0233, "mean_absolute_difference_as_percent_of_the_mean_size": 0.7, "mean_absolute_difference_in_changes_between_members_as_percent_of_their_mean_size": 37.5}}}, {"quantity": "the adiabatic electron affinity, in eV", "methods_and_checks": ["Single points in PySCF, in a triple-zeta basis with diffuse functions (quadruple zeta for CCSD(T)), on ωB97X-D3(BJ) structures, with a shared spin–orbit shift and, unless the value is vertical, zero-point energy. A member may never have been made. Each ion has the lowest form that any start reached. Other isomers weren't searched for, and may lie lower. The check that follows covers only the members that are marked as within it. On 36 measured adiabatic electron affinities of transition metals' compounds (mostly oxides and carbonyls, with only two halides), ωB97M-V is off by a mean of 0.20 eV (9.8%), which passes the limit of 12% that was set beforehand, as do its trends."], "members": [{"member": "Ir(OAc)", "note": "Ir(OAc)⁻ has 1 stretched or broken Ir–O bond (4.08 Å). So this value isn't comparable with an intact ion's. The methods disagree on the spin of Ir(OAc)⁻: the quartet is lower in r²SCAN-D4 and B2GP-PLYP-D3(BJ), by up to 0.03 eV. The relaxed Ir(OAc)⁻ is taken as the doublet in every method. The singlet of Ir(OAc) lies too close to its triplet to be sure of its spin. Its own record has more doubts.", "ωB97M-V": 1.75, "PBE0-D3(BJ)": 1.84, "r²SCAN-D4": 1.89, "B2GP-PLYP-D3(BJ)": 1.84, "CCSD(T)": 1.95}, {"member": "Ir(OAc)2", "ωB97M-V": 1.16, "PBE0-D3(BJ)": 1.11, "r²SCAN-D4": 1.11, "B2GP-PLYP-D3(BJ)": 1.29}, {"member": "Ir(OAc)3", "ωB97M-V": 1.35, "PBE0-D3(BJ)": 1.25, "r²SCAN-D4": 1.16, "B2GP-PLYP-D3(BJ)": 1.32}], "agreement": {"margin": 0.05, "all methods": {"on_each_member's_sign": {"agree": 3, "disagree": 0}, "on_each_pair's_order": {"agree": 2, "disagree": 0, "too_close_to_tell": 1}}, "PBE0-D3(BJ) against ωB97M-V": {"on_each_member's_sign": {"agree": 3, "disagree": 0}, "on_each_pair's_order": {"agree": 3, "disagree": 0}, "mean_difference": -0.02, "mean_absolute_difference_as_percent_of_the_mean_size": 5.6, "mean_absolute_difference_in_changes_between_members_as_percent_of_their_mean_size": 32.2}, "r²SCAN-D4 against ωB97M-V": {"on_each_member's_sign": {"agree": 3, "disagree": 0}, "on_each_pair's_order": {"agree": 2, "disagree": 0, "too_close_to_tell": 1}, "mean_difference": -0.0333, "mean_absolute_difference_as_percent_of_the_mean_size": 8.9, "mean_absolute_difference_in_changes_between_members_as_percent_of_their_mean_size": 55.9}, "B2GP-PLYP-D3(BJ) against ωB97M-V": {"on_each_member's_sign": {"agree": 3, "disagree": 0}, "on_each_pair's_order": {"agree": 2, "disagree": 0, "too_close_to_tell": 1}, "mean_difference": 0.0633, "mean_absolute_difference_as_percent_of_the_mean_size": 5.9, "mean_absolute_difference_in_changes_between_members_as_percent_of_their_mean_size": 27.1}}}, {"quantity": "the peak of the total cross section for ionisation by electrons, in Å²", "methods_and_checks": ["The binary-encounter-Bethe (BEB) model, on PySCF's Hartree–Fock orbitals with its threshold moved to DFT's ionisation energy, or on G₀W₀'s levels from ωB97X-D3(BJ). Both have core potentials beyond Ne. On 1 measured peak cross section of a transition metal's compound, BEB on Hartree–Fock's levels is off by 0.30 Å² (2.0%), but that is too few to judge."], "members": [{"member": "Ir(OAc)", "note": "The singlet of Ir(OAc) lies too close to its triplet to be sure of its spin.", "BEB on Hartree–Fock's levels": 13.7, "BEB on G₀W₀'s levels": 16.1}, {"member": "Ir(OAc)2", "BEB on Hartree–Fock's levels": 18.8, "BEB on G₀W₀'s levels": 22.9}, {"member": "Ir(OAc)3", "BEB on Hartree–Fock's levels": 25.3, "BEB on G₀W₀'s levels": 30.9}], "agreement": {"BEB on G₀W₀'s levels against BEB on Hartree–Fock's levels": {"on_each_member's_sign": {"agree": 3, "disagree": 0}, "on_each_pair's_order": {"agree": 3, "disagree": 0}, "mean_difference": 4.03, "mean_absolute_difference_as_percent_of_the_mean_size": 20.9, "mean_absolute_difference_in_changes_between_members_as_percent_of_their_mean_size": 27.6}}}, {"quantity": "the mean static electronic polarisability, in Å³", "methods_and_checks": ["ωB97M-V without its VV10 term, in PySCF, with all electrons in x2c-TZVPPall and diffuse functions. The polarisability is the electronic part alone, from the dipole in small static fields. The check that follows covers only the members that are marked as within it. On 16 measured polarisabilities (of hydrides, halides, three metallocenes and OsO4), ωB97M-V is off by a mean of 0.31 Å³ (3.6%), which passes the limit of 6% that was set beforehand, as do its trends."], "members": [{"member": "Ir(OAc)", "note": "The singlet of Ir(OAc) lies too close to its triplet to be sure of its spin.", "ωB97M-V": 10.5}, {"member": "Ir(OAc)2", "ωB97M-V": 14.6}, {"member": "Ir(OAc)3", "ωB97M-V": 18.9}]}]}